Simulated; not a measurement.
{"formula": "DyAl3Cl12", "space_group": "P3_112", "property": "point defect", "of": {"defect": "Cl vacancy", "site": ["Cl", "6c", 0.0092, 0.1754, 0.5147]}, "method": {"name": "DD-RSH-CAM supercell at one k-point, with the atoms held where r²SCAN+rVV10 left them after a search in PBEsol, and corrected for its size", "program": "VASP 6.6.1, with our DFT code for the band gap and the permittivities, and pydefect 0.10.1 for the correction", "known_error": "Seven anion vacancies' levels were 0.2 eV from measured ones on average."}, "notes": ["Only the nearest neighbours are listed, so longer bonds may be left out.", "The remaining notes are on the crystal's structure and ground state.", "Dy is calculated as trivalent, with its 4f electrons held in the core, so their moment and levels are left out. Its PAW file is pslibrary's, regenerated with an added f projector that was set by agreement with VASP.", "The gap in r²SCAN+rVV10 is usually too narrow, but the 4f levels that are left out, above all Pr's and Tb's, can really lie inside a wide gap, and make the real one narrower still."], "caution": "Some of these results are doubtful; see the notes after them.", "values": {"host_band_gap_eV": 8.2, "stable_charges": [1, -1], "further_charges_may_be_stable": true, "transition_levels": [{"charges": "+1/-1", "above_valence_band_eV": 5.29, "below_conduction_band_eV": 2.91}]}, "structure": {"cell": {"a": 10.331, "c": 15.305}, "sites": [["Dy", "3a", 0.1689, 0.8311, "1/3"], ["Al", "3b", 0.9286, 0.0714, "5/6"], ["Al", "6c", 0.0305, 0.4434, 0.2653], ["Cl", "6c", 0.0092, 0.1754, 0.5147], ["Cl", "6c", 0.0208, 0.4775, 0.6087], ["Cl", "6c", 0.1589, 0.3401, 0.2846], ["Cl", "6c", 0.1616, 0.5028, 0.8041], ["Cl", "6c", 0.2796, 0.1297, 0.3849], ["Cl", "6c", 0.5007, 0.1808, 0.8753]], "relaxed_in": "r²SCAN+rVV10", "starting_structure": "a measured one from the Crystallography Open Database"}, "ground_state": {"method": "r²SCAN+rVV10", "program": "our DFT code", "energy_above_hull_meV_per_atom": 39, "magnetic_order_without_4f_moments": "none"}, "notes_on_the_results": {"notes": ["Charges from +1 to −1 were calculated, in a supercell of 48 atoms whose images lie 10.3 Å apart. There, at one mean-value k-point, away from Γ, VASP relaxed eight defect structures with PBEsol, and then, with r²SCAN+rVV10, the best at each charge that the defect held. A relaxation stops, often at its first step in the second functional, once it is predicted to gain under 4 meV more in the first or 8 meV in the second, and that gain is counted. One that runs out of steps may have up to 50 meV left. The size correction (after Kumagai and Oba) uses a static permittivity taken as 3.9. In our DFT code's perturbation theory with r²SCAN a polar vibration is too near zero in frequency to fix the permittivity, and that vibration is taken as real and very soft. Of two sites it is on the one that is lowest at a charge of +1, by 0.22 eV in PBEsol. Its other charges were started only there, and on another site its levels may differ. Of the six sites that Cl has, only three were calculated.", "VASP then ran DD-RSH-CAM on three of the defect's structures and on the perfect cell, with the atoms held. Those are the states that were stable in r²SCAN or might become so, and the hybrid hasn't tested any other charge. The valence-band top is the perfect cell's highest level, moved by r²SCAN's step from its k-point to the true top, and the gap of 8.2 eV is DD-RSH-CAM's by our DFT code. The 4f electrons of Dy are held in the core, so any band edge, level or trapping that they would bring is left out. DD-RSH-CAM's share of exact exchange falls from 100% at short range to 40% at long range, which is the inverse of the crystal's electronic permittivity, and is half way between at 0.4 Å.", "As the Fermi level rises through the gap, the defect's charge goes from +1 to −1. (+1/−1) lies 5.29 eV above the valence-band top and 2.91 eV below the conduction-band bottom. It takes more than one electron at once, but there the charge 0 lies 0.01 eV higher, so near that a negative U isn't shown.", "Counting from the valence-band top, the study from r²SCAN+rVV10's energies, in HSE06's gap of 5.7 eV, has (+1/0) at 3.60 eV; (0/−1) at 3.84 eV. That puts (+1/0) 2.11 eV and (0/−1) 1.86 eV below HSE06's conduction-band bottom.", "At a charge of +1, one Al atom nearby moves 1.5 Å away from the site, and then has 4 Cl at 2.11 to 2.25 Å. At a charge of −1, its nearest Al (at first 2.14 Å away) moves about 0.7 Å inwards.", "It didn't settle on every site, so a lower one may have been missed.", "The remaining notes are on the crystal's structure and ground state.", "Its volume ends 5% smaller than in the measured structure from which it began. The calculation leaves out thermal and zero-point expansion."]}, "run_times": {"this_property": ["Our DFT code, r²SCAN DFPT permittivity and Born charges with their ground state (48 atoms, 12 k-points): 9.8 min on 16 vCPUs (Intel Xeon).", "Our DFT code, RPA@r²SCAN dielectric matrix at one q-point with its ground state (48 atoms, 1 k-point, 5,902 empty bands, 100 eV screening cutoff): 14 min on 16 vCPUs (Intel Xeon).", "Our DFT code, DD-RSH-CAM single point (48 atoms, 3 k-points): 5.0 min on 32 vCPUs (Intel Xeon).", "Our DFT code, r²SCAN single point (48 atoms, 12 k-points): 48 s on 4 vCPUs (AMD EPYC).", "Our DFT code, r²SCAN single point (48 atoms, 48 k-points): 26 s on 16 vCPUs (AMD EPYC).", "Our DFT code, r²SCAN single point with band energies, 3 runs (48 atoms): from 18 s (12 k-points, bands at 3 k-points) to 33 s (12 k-points, bands at 18 k-points) on 16 vCPUs (AMD EPYC), summing to 70 s.", "Our DFT code, HSE06 single point (48 atoms, 3 k-points): 2.0 min on 32 vCPUs (AMD EPYC).", "Our DFT code, r²SCAN DFPT Γ-point phonons, permittivity and Born charges with their ground state (48 atoms, 12 k-points): 90 min on 16 vCPUs (AMD EPYC).", "pydefect, finite-size charge corrections, 9 runs: 2 to 3 s each on 4 vCPUs, summing to 19 s.", "Its runs, timed or not, include those on the perfect crystal, and the semilocal search for the defect's structures."]}}